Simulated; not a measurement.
{"formula": "Sc4Mo2Ga3C3", "space_group": "C2/c", "property": "orbital make-up of the electronic states", "method": {"name": "r²SCAN, with Löwdin's projections of the states", "program": "our DFT code", "known_error": "In our tests on 61 crystals, our DFT code and VASP agreed within 0.05 eV on a centre and 1 point on a share nine times in ten, but another choice of orbitals often changes a share by 10 to 60% of itself, and typically moves a centre by 0.1 eV, or by 0.3 for an early metal's d and 0.7 for a metal's p."}, "notes": ["Our DFT code projects the states on free atoms' orbitals, made orthogonal by Löwdin's method, and our own script averages over energy, so counts and shares are approximate.", "A shell's centre is the mean energy of the middle 80% of its filled states, over all its element's atoms, and its marks are the means around their 10% and 90% points. Its count includes its share of the bonds, so a formally empty shell has one too.", "Energies are from the Fermi level, and states are counted down to −17 eV. A shell may have gaps between its marks, so its centre is a mean and needn't be a level. Weight in a distant band can pull a mark far out, and the centre too.", "Densities of states are of both spins, and are converged to about 5%, except beside narrow peaks and in dips. Those at the Fermi level are averaged over about 0.1 eV, so beside a steep edge they take in its tail.", "The rest of the states lies in shells that aren't named, such as most elements' outer s, or in no orbital, as between the atoms. Most metals' empty p shells aren't projected on, so their neighbours' counts and shares take in part of that weight.", "The d shell of Sc is wide enough to take in part of the neighbours' states, so its weight in the filled states and at the Fermi level can be too high."], "structure": {"cell": {"a": 9.667, "b": 5.626, "c": 13.842, "beta": 103.98}, "sites": [["Sc", "8f", 0.1158, 0.0731, 0.096], ["Sc", "8f", 0.2121, 0.0898, 0.4038], ["Mo", "8f", 0.0619, 0.4131, 0.9259], ["Ga", "4e", 0, 0.8526, 0.25], ["Ga", "8f", 0.135, 0.4481, 0.2478], ["C", "4c", 0.25, 0.25, 0], ["C", "8f", 0.0799, 0.2598, 0.5]], "relaxed_in": "r²SCAN", "starting_structure": "a calculated one from the Open Quantum Materials Database"}, "values": {"filled_shells": {"Sc 3d": {"electrons_per_atom": 1.8, "centre_eV": -2.32, "lower_mark_eV": null, "upper_mark_eV": -0.4}, "Mo 4d": {"electrons_per_atom": 5.1, "centre_eV": -2.99, "lower_mark_eV": null, "upper_mark_eV": -0.7}, "Ga 4s": {"electrons_per_atom": 1.2, "centre_eV": -6.11, "lower_mark_eV": -8.8, "upper_mark_eV": -2.6}, "Ga 4p": {"electrons_per_atom": 2.3, "centre_eV": -2.51, "lower_mark_eV": null, "upper_mark_eV": -0.7}, "C 2p": {"electrons_per_atom": 3.3, "centre_eV": -3.44, "lower_mark_eV": -4.7, "upper_mark_eV": -1.6}}, "states_at_the_fermi_level_per_eV_per_atom": 0.38, "mean_states_per_eV_per_atom_in_ranges_from_the_fermi_level": {"−1.5 to 0 eV": 0.53, "−0.3 to 0 eV": 0.41, "0 to 0.3 eV": 0.37, "0 to 1.5 eV": 0.39}, "shares_at_the_fermi_level_percent": {"Sc 3d": 37, "Mo 4d": 33, "Ga 4p": 15, "C 2p": 9, "Ga 4s": 2, "the rest": 4}, "states_at_the_fermi_level_per_eV_per_atom_of_its_element": {"Sc 3d": 0.42, "Mo 4d": 0.75, "Ga 4s": 0.033, "Ga 4p": 0.23, "C 2p": 0.13}}, "ground_state": {"method": "r²SCAN", "program": "our DFT code", "energy_above_hull_meV_per_atom": 0, "magnetic_order": "none"}, "notes_on_the_results": {"notes": ["Part of Sc 3d lies far down, among the s bands, which pull its lower mark down to −7.2 eV, so that isn't given as a value.", "Part of Mo 4d lies far down, among the s bands, which pull its lower mark down to −7.0 eV, so that isn't given as a value.", "Part of Ga 4p lies far down, among the s bands, which pull its lower mark down to −6.9 eV, so that isn't given as a value.", "Within 1.5 eV of the Fermi level the density of states, per eV and atom and averaged over about 0.1 eV, is highest (0.82) at −1.45 eV. It stays above half of that from −1.98 to −0.63 eV, which reaches beyond those 1.5 eV. Within 1.5 eV of the Fermi level it is lowest (0.18) at +0.75 eV."]}, "run_times": {"this_property": ["Our DFT code, r²SCAN single point with density of states (24 atoms, 8×8×8 k-mesh, 14×14×14 k-mesh for the density of states): 3.4 min on 16 vCPUs (AMD EPYC)."]}}